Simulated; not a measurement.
{"formula": "NiIr3Ga3", "space_group": "Cmmm", "property": "orbital make-up of the electronic states", "method": {"name": "r²SCAN, with Löwdin's projections of the states", "program": "our DFT code", "known_error": "In our tests on 61 crystals, our DFT code and VASP agreed within 0.05 eV on a centre and 1 point on a share nine times in ten, but another choice of orbitals often changes a share by 10 to 60% of itself, and typically moves a centre by 0.1 eV, or by 0.3 for an early metal's d and 0.7 for a metal's p."}, "notes": ["Our DFT code projects the states on free atoms' orbitals, made orthogonal by Löwdin's method, and our own script averages over energy, so counts and shares are approximate.", "A shell's centre is the mean energy of the middle 80% of its filled states, over all its element's atoms, and its marks are the means around their 10% and 90% points. Its count includes its share of the bonds, so a formally empty shell has one too.", "Energies are from the Fermi level, and states are counted down to −12 eV, or −17 for Ga 4s and Ga 4p. A shell may have gaps between its marks, so its centre is a mean and needn't be a level. Weight in a distant band can pull a mark far out, and the centre too.", "Densities of states are of both spins, and are converged to about 5%, except beside narrow peaks and in dips. Those at the Fermi level are averaged over about 0.1 eV, so beside a steep edge they take in its tail.", "The rest of the states lies in shells that aren't named, such as most elements' outer s, or in no orbital, as between the atoms. Most metals' empty p shells aren't projected on, so their neighbours' counts and shares take in part of that weight.", "These states are calculated without spin–orbit coupling, which would split Ir 5d.", "The remaining notes are on the crystal's structure and ground state.", "r²SCAN can give a metal moments that are too large, or that the real one lacks, and can choose the wrong order."], "values": {"filled_shells": {"Ni 3d": {"electrons_per_atom": 8.8, "centre_eV": -1.73, "lower_mark_eV": -3.9, "upper_mark_eV": -0.5}, "Ir 5d": {"electrons_per_atom": 8.1, "centre_eV": -3.26, "lower_mark_eV": -6.0, "upper_mark_eV": -1.0}, "Ga 4s": {"electrons_per_atom": 1.1, "centre_eV": -7.77, "lower_mark_eV": -10.5, "upper_mark_eV": -3.3}, "Ga 4p": {"electrons_per_atom": 2.2, "centre_eV": -4.63, "lower_mark_eV": -8.9, "upper_mark_eV": -1.4}}, "states_at_the_fermi_level_per_eV_per_atom": 0.46, "mean_states_per_eV_per_atom_in_ranges_from_the_fermi_level": {"−1.5 to 0 eV": 0.93, "−0.3 to 0 eV": 0.5, "0 to 0.3 eV": 0.41, "0 to 1.5 eV": 0.38}, "shares_at_the_fermi_level_percent": {"Ir 5d": 42, "Ni 3d": 37, "Ga 4p": 14, "Ga 4s": 2, "the rest": 5}, "states_at_the_fermi_level_per_eV_per_atom_of_its_element": {"Ni 3d": 1.21, "Ir 5d": 0.46, "Ga 4s": 0.02, "Ga 4p": 0.15}}, "structure": {"cell": {"a": 8.345, "b": 8.415, "c": 5.776}, "sites": [["Ni", "4g", 0.2837, 0, 0], ["Ir", "4k", 0, 0, 0.2344], ["Ir", "8m", 0.25, 0.25, 0.2485], ["Ga", "4h", 0.2512, 0, 0.5], ["Ga", "4i", 0, 0.2887, 0], ["Ga", "4j", 0, 0.2465, 0.5]], "relaxed_in": "r²SCAN", "starting_structure": "a calculated one from the Alexandria database"}, "ground_state": {"method": "r²SCAN", "program": "our DFT code", "energy_above_hull_meV_per_atom": 81, "magnetic_order": "ferromagnetic"}, "notes_on_the_results": {"notes": ["Within 1.5 eV of the Fermi level the density of states, per eV and atom and averaged over about 0.1 eV, is highest (1.35) at −0.95 eV. Within 1.5 eV of the Fermi level it is lowest (0.33) at +1.25 eV."]}, "run_times": {"this_property": ["Our DFT code, r²SCAN single point with density of states, 2 runs (14 atoms, 1,452-point k-mesh for the density of states, spin-polarised): 3.4 min (6×6×6 k-mesh) and 6.3 min (810 k-points) on 16 vCPUs (Intel Xeon)."]}}